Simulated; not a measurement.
{"formula": "ZnCoF6", "space_group": "P-31c", "property": "electric field gradients and quadrupole couplings", "method": {"name": "r²SCAN+U (U = 2.3 eV on Co)", "program": "dft", "known_error": "In our tests on 74 crystals, none a known magnet or with a U, 83 quadrupole couplings lay typically 10% from the measured ones, but small ones can be far off, and in four salts with nearly degenerate d orbitals Fe's Mössbauer splittings were mostly 1.6 to 3 times too large."}, "notes": ["The gradients are for atoms at rest. Vzz is the tensor's principal value of largest size. A coupling is the size of eQVzz/h, for the isotope's tabulated quadrupole moment Q (Stone, IAEA, INDC(NDS)-0833, 2021).", "The gradients are those of the magnetic state, whose order, uneven filling of the orbitals or slight distortion can give a site a gradient or an asymmetry that the structure's symmetry forbids. Where it makes a site's atoms differ, the largest is given. An NQR line leaves out the hyperfine field of that order, which would split it.", "The remaining notes are on the crystal's structure and ground state.", "In our tests on five chlorides and bromides, the gap in r²SCAN with a U was up to 1.5 eV too narrow. We have tested no fluoride, whose gap may be several eV too narrow.", "r²SCAN+U can choose the wrong magnetic order, or give one to a crystal that really has none."], "caution": "The crystal's structure or ground state is in some doubt; see the notes after the results.", "structure": {"cell": {"a": 4.791, "c": 8.86}, "sites": [["Zn", "2c", "1/3", "2/3", 0.25], ["Co", "2b", 0, 0, 0], ["F", "12i", 0.0108, 0.3113, 0.1162]], "relaxed_in": "r²SCAN+U (U = 2.3 eV on Co)", "starting_structure": "a calculated one from the Alexandria database"}, "values": {"sites": {"Zn": {"Vzz_1e21_V_per_m2": -1.58, "asymmetry": 0.0, "isotope": "67Zn", "quadrupole_coupling_size_MHz": 4.66, "highest_NQR_line_MHz": 1.4}, "Co": {"Vzz_1e21_V_per_m2": 14.1, "asymmetry": 0.0, "Vzz_axis": "along c", "isotope": "59Co", "quadrupole_coupling_size_MHz": 143, "highest_NQR_line_MHz": 30.6}, "F": {"Vzz_1e21_V_per_m2": 20.0, "asymmetry": 0.13}}}, "ground_state": {"method": "r²SCAN+U", "program": "dft", "energy_above_hull_meV_per_atom": 9, "magnetic_order": "antiferromagnetic"}, "notes_on_the_results": {"notes": ["By Löwdin's projections, Co's d orbitals hold 6.81 electrons, and dxy + dx²−y² − (dxz + dyz)/2 − dz² is +0.44, with z along the axis of Vzz. These counts move charge from anions to cations, so they compare only between sites with like neighbours, and to about 0.03 electron. A positive imbalance makes Vzz more positive, but uneven p orbitals, which aren't counted, often outweigh it.", "The remaining notes are on the crystal's structure and ground state.", "The crystal lies 9 meV per atom above another structure of this formula, one from the Materials Project in space group R-3.", "The electrons with a U may settle in several states, and this is the lowest that a search found in this cell."]}, "run_times": {"this_property": ["r²SCAN+U single point with electric field gradients (32 atoms, 160 k-points, spin-polarised): 24 s on 16 vCPUs (AMD EPYC).", "r²SCAN+U single point (32 atoms, 160 k-points, spin-polarised): 34 s on 16 vCPUs (AMD EPYC).", "Together these used 15 vCPU-minutes."]}}